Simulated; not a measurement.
{"formula": "Na2Tl2MnO6", "space_group": "C2/m", "property": "magnetocrystalline anisotropy and orbital moments", "method": {"name": "r²SCAN with spin–orbit coupling, in the projected form, by second variation", "program": "dft", "known_error": "On insulators with first-row d³ or high-spin d⁵ ions in our tests, it missed the measured anisotropy by up to 0.35 meV per magnetic atom. On eight of those in the DFT code, second variation missed by up to 0.13 meV, which was half of that crystal's measured value, and gave the wrong sign for one with a tiny anisotropy. r²SCAN has no unique form for spins that can tilt. On 60 random magnets with small cells, in the DFT code but with older PAW data and coarser k-meshes, the spin–orbit part in its multicollinear form, which we trust less, differed from the projected form's by a median of 21%, and had the other sign for 6. In the projected form, second variation came within 10% of self-consistent runs for 56 of the 58 of those that had both."}, "notes": ["These values belong to the calculated collinear order, which may well not be the real one, and another order would have others.", "In the calculated order, spins are opposed in all of the Mn–Mn pairs at 5.55 Å and in none at 5.65 Å. The real crystal's pattern can be another.", "With so heavy an element, second variation can be a third off a self-consistent result.", "The anisotropy is for 0 K, and includes the dipolar energy. We haven't tested the orbital moments against measurements.", "An element's sites are numbered as they come in the structure.", "The remaining notes are on the crystal's structure and ground state.", "r²SCAN can choose the wrong magnetic order, or give one to a crystal that really has none."], "caution": "Some of these results are doubtful; see the notes after them.", "structure": {"cell": {"a": 5.655, "b": 9.542, "c": 5.775, "beta": 107.58}, "sites": [["Na", "4g", 0, 0.1592, 0], ["Tl", "4h", 0, 0.3359, 0.5], ["Mn", "2c", 0, 0, 0.5], ["O", "4i", 0.2184, 0, 0.3035], ["O", "8j", 0.2012, 0.146, 0.6996]], "relaxed_in": "r²SCAN", "starting_structure": "a calculated one from the Alexandria database"}, "values": {"anisotropy_constant_MJ_per_m3": 0.11, "anisotropy_energy_meV_per_magnetic_atom": 0.098, "easy_axis": "[0.02 0 1]", "hard_axis": "b", "direction_is_clear_of_the_known_error": false, "orbital_moments_μB": {"spins along [0.02 0 1]": {"Mn": -0.018}, "spins along [1 0 0.28]": {"Mn": -0.016}}}, "ground_state": {"method": "r²SCAN", "program": "dft", "energy_above_hull_meV_per_atom": 76, "magnetic_order": "antiferromagnetic"}, "notes_on_the_results": {"notes": ["Spin–orbit coupling is added to the collinear state by second variation. In r²SCAN the spin moments within atomic spheres are Mn ±2.56, O2 ±0.05 μB. Without spin–orbit coupling, and on a rough k-mesh, the gap is about 1.5 eV.", "The easiest direction comes out as [0.02 0 1]. Spins along [1 0 0.28] cost 0.098 meV per magnetic atom more, and along b, the hardest, 0.124. The barrier between the first two is K = 0.105 MJ/m³, to within about 0.001 from the k-points and their smearing. In our tests on insulators semilocal functionals have missed by as much as this K, so which direction is easiest is in some doubt.", "In meV per magnetic atom, the energy along [1 0 0.28] less that along [0.02 0 1] is made of +0.102 from spin–orbit coupling in second variation and −0.004 from the dipolar fields between the atoms (without a sample's shape). Half the change in each element's spin–orbit energy is Na +0.000, Tl +0.042, Mn +0.056, O +0.003. That splits what two elements cause together equally between them, and would add up to the first part if second order were exact.", "Orbital moments are means over a site's atoms, projected on orthogonalised (Löwdin) atomic orbitals, in second variation, and positive where parallel to the atom's spin.", "The dipolar part is summed over the spin density of the run without spin–orbit coupling. It leaves out each atom's field on itself, taking an atom to be all the points that lie nearest to it.", "In its projected form, r²SCAN sees the spin density only along the direction that is being tested, so a tilt of the spins away from that direction has no exchange field.", "The finest k-mesh has 288 points, with a smearing of 0.05 eV. The directions are compared by their free energies at that smearing. The PAW data and the cutoff, of 594 eV, are the defaults of the DFT code.", "The remaining notes are on the crystal's structure and ground state.", "A non-collinear magnetic order, of which none was calculated, is likely to be lower.", "Without a U, the gap in r²SCAN of a compound with moments on an open d shell can be several times too narrow."]}, "run_times": {"this_property": ["r²SCAN single point (22 atoms, 36 k-points, spin-polarised): 13 s on 4 vCPUs (Intel Xeon).", "NumPy and SciPy, dipolar sum over the spin density: 11 s on 4 vCPUs (Intel Xeon).", "r²SCAN single point with force-theorem magnetic anisotropy, continued from the converged state (22 atoms, 36 k-points, 288-point k-mesh for the non-self-consistent bands, spin-polarised): 2.8 min on 4 vCPUs (Intel Xeon).", "Together these used 13 vCPU-minutes."]}}